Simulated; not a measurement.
{"subject": "A step of wet etching: the Ge–Si bond of Ge(SiH₃)(OH)F–SiH₃, attacked in water by HO₂⁻, as an oxidant, with 3 further water molecules", "context": "The cluster is a free molecule that stands for one site of SiGe, with no lattice to hold it. The etchant is met in the SC-1 clean. Clusters and etchants are crossed systematically, so this needn't be a workable etch, and one step's rate isn't a film's etch rate.", "cluster_smiles": "[OH][Ge:1]([F])([SiH3])[SiH3:2]", "etchant_smiles": "[O-:3][OH:4]", "numbered_atoms": "1 is the centre, 2 leaves it, and 3 or an atom like it attacks, and parts from 4. Protons on N, O, S and halogens are free to move, so the names are of the starting forms.", "total_charge": -1, "method": {"search": "A learned potential (OrbMol-v2), with a correction for the solvent that we fitted to DFT, searched at random for the complexes, intermediates and saddles, with protons passing directly or by way of the other molecules. It kept only paths on which the named etchant breaks the named bond, though a water may bind the centre too, and which leave the cluster's other bonds whole. So an attack by another of the molecules, on another bond or on a capping group may be faster. Most of that search ran on a quicker network that we taught to copy the potential, which then refined the lowest. A further search sought only a 1,2-shift, in which the oxidant's O binds one end of the bond, and the other end moves on to it as the oxidant splits. All structures are closed shells, so no path by way of radicals, or of the solid's own electrons and holes, was searched.", "structures_and_vibrations": "B3LYP-D4 in PySCF, in a C-PCM continuum of water with SMD's radii (but at least 2 Å for metals), then converged the lowest candidates, followed each saddle downhill to both its ends by relaxations in short steps, and gave the vibrations, by differences of its forces. Its basis is def2-SVP on H to F, and def2-TZVP on heavier atoms without the main groups' f functions, with diffuse functions on N, chalcogens and halogens. Every structure, vibration and energy here is from DFT or beyond. ", "energies": "Final energies are single points by PySCF, in the def2-TZVPD basis with density fitting, in SMD's continuum of water at 25 °C, with SMD18's radii for Br and I and at least 2 Å for each metal. Elements past Kr have def2's scalar-relativistic core potentials, and there is no other relativity, no spin–orbit coupling and no counterpoise correction. The second continuum is C-PCM, with 1.2 times the van der Waals radii (1.32 Å for H, and at least 2.4 Å for metals) and no surface tensions. The values in a vacuum are on the same structures. There most ions with two or more negative charges don't bind their last electrons, which only the basis holds in. CCSD(T) is a composite estimate of its basis limit in a vacuum, with ωB97M-V's solvation energy added: Hartree–Fock in quadruple zeta, MP2's correlation extrapolated from triple and quadruple zeta (both by PySCF), and Psi4's DLPNO-CCSD(T) less its local MP2 in triple zeta, with its normal cut-offs, but for a tight one on pairs and looser ones on triples. The bases are jun-cc-pV(n+d)Z for H, B to F and Al to Cl, cc-pwCVnZ for the d block, and aug-cc-pwCVnZ less its highest diffuse shell for the heavier p block, with core potentials from Cu on. The d block's outer cores and the heavier p block's d shells are correlated, and other cores are frozen. On 14 small reactions of ours, the local approximation was 0.014 eV (0.6% of their mean size) from canonical CCSD(T) on average, and at most 0.04 eV (3%), and bound every complex a little too weakly.", "charges_and_bond_orders": "Charges, Wiberg's bond orders (both in intrinsic atomic orbitals) and frontier levels are ωB97M-V's in SMD. Atoms are numbered by their lines in that point's own structure, and angles are in degrees.", "free_energies": "A free energy adds to each method's energy the zero-point and thermal terms of a rigid rotor and harmonic oscillator, with Grimme's free-rotor entropy for soft modes, at 1 mol/L. Each state is the lowest arrangement that was found for it, with no symmetry number or entropy of conformers, so values are for one bond. Changes of conformer and of hydrogen bonds, the moves of protons away from an intermediate's centre or within the reactants' and products' complexes, and a metal's uptake of water are all taken to be fast.", "barriers_and_rates": "The barrier is the largest rise in free energy along the path, from the separate reactants, their complex, or any intermediate that is reached before that rise's top. B3LYP-D4, with estimated thermal terms, judges which minima off the path are so reached. But where such a minimum seemed deep enough to raise the barrier, and its way in lay within about 30 kJ/mol of that top, ωB97M-V at 25 °C settles it for all methods. Every method's barrier is along the path that is lowest by ωB97M-V, which needn't be its own lowest. Rates are Eyring's, with no tunnelling or recrossing. The continuum is that of pure water at 25 °C at every temperature, which is a rough stand-in for a hot or concentrated bath, and its own entropy is counted in the energy. Bringing molecules together costs a gas's entropy here, so a barrier from the separate reactants probably grows too fast with temperature, by roughly 15 kJ/mol in 100 K, and these rates give no reliable activation energy."}, "known_errors": "These calculations missed their check against measurements, in every method. On 31 measured rates of molecules in water, ωB97M-V's barriers are 13 kJ/mol (17%) off on average, which is over a hundredfold in rate. It orders 49 of 53 clearly different pairs of molecules' rates rightly, but its differences are about as far off as the measured ones are large. Against 19 etch rates of Si, Ge and their compounds, each taken as one site's barrier, it's 27 kJ/mol (30%) off, and orders only 16 of 21 clear pairs rightly, so it doesn't predict selectivities. Its 22 activation energies are 30 kJ/mol (51%) too low on average. No molecule tested an oxidation, fluoride's attack on Si, or any bond of Si or Ge but Si–O, and nothing tested HfO₂, ZrO₂, a low-k film or any III–V compound but AlN. For bonds of Ge, ωB97M-V rightly makes SiGe slower than Si in TMAH, but with a barrier 40 kJ/mol (46%) too high. That of Ge in H₂O₂ is 57 (83%) too high, which wrongly makes it slower than Si there, though it really etches far faster. In our oxidations by peroxides, ωB97M-V is on average 14 kJ/mol (about 12% of the barrier) above CCSD(T) at 100 highest saddles whose O–O is over 1.7 Å, by up to 49, but on average level with it at 292 shorter ones. So a barrier with a long O–O is probably too high, and its choice between two mechanisms with unlike O–O lengths is unreliable. The products' complex is the lowest oxidised form that was found, which may lie further steps beyond the last saddle. In our own tests, three new searches in place of the one, with an earlier and less thorough way of following them up, moved 102 barriers by 4 kJ/mol (6%) on average, 13 of them by over 10, and by at most 26. Converging and vibrating the structures again in a triple-zeta basis on every atom moved 21 smaller cases' barriers by 1.2 kJ/mol (1.4%) on average, and by at most 4. The forces leave out the grid's response. Adding it, on a finer grid, moved 34 structures' free energies by 0.3 kJ/mol on average (0.4% of a typical barrier), and by at most 3.", "separate_reactants": {"about": "The zero of every level is the cluster alone at 1 mol/L, and the etchant together with its waters at 1 mol/L, each in the continuum. The etchant's waters are arranged as in a further search, for forms with fewer hydrogen bonds, whose softer vibrations lower the free energy. ", "cluster": {"centre": "Ge2", "centre's_charge": 0.91, "centre's_neighbours": [{"atoms": "Ge2–Si5", "group": "SiH₃, which leaves", "length_ang": 2.404, "bond_order": 0.94, "charge": 0.44}, {"atoms": "Ge2–O1", "group": "OH", "length_ang": 1.812, "bond_order": 0.79, "charge": -0.87, "hydrogen_bonds_accepted": 0, "angle_from_the_leaving_atom": 105}, {"atoms": "Ge2–F3", "group": "F", "length_ang": 1.821, "bond_order": 0.57, "charge": -0.61, "hydrogen_bonds_accepted": 0, "angle_from_the_leaving_atom": 104}, {"atoms": "Ge2–Si4", "group": "SiH₃", "length_ang": 2.411, "bond_order": 0.93, "charge": 0.43, "angle_from_the_leaving_atom": 127}], "highest_filled_eV": -9.652, "lowest_empty_eV": 0.8}, "etchant_with_its_waters": {"molecules": "HO₂⁻ + 3 H₂O", "highest_filled_eV": -8.871, "imaginary_modes_counted_as_real_per_cm": ["54i"]}}, "mechanism": "oxidation in several steps", "lowest_path_found": [{"point": "the reactants' complex", "molecules": "GeSi₂H₆OF⁻ + H₂O₂ + 3 H₂O", "free_energy_at_25_C_kJ_per_mol": {"ωB97M-V": 13.9, "PBE0-D3(BJ)": 7.2, "r²SCAN-D4": 3.8, "LC-ωPBE-D3(BJ)": 14.3, "ωB97M-V in C-PCM": 4.4}, "energy_without_thermal_terms_by_ωB97M-V_kJ_per_mol": -50.4, "centre": "Ge2", "centre's_charge": 0.9, "centre's_neighbours": [{"atoms": "Ge2–Si5", "group": "SiH₃, which leaves", "length_ang": 2.412, "bond_order": 0.93, "charge": 0.39}, {"atoms": "Ge2–O1", "group": "O", "length_ang": 1.754, "bond_order": 0.94, "charge": -0.94, "hydrogen_bonds_accepted": 3, "angle_from_the_leaving_atom": 112}, {"atoms": "Ge2–F3", "group": "F", "length_ang": 1.84, "bond_order": 0.54, "charge": -0.63, "hydrogen_bonds_accepted": 0, "angle_from_the_leaving_atom": 102}, {"atoms": "Ge2–Si4", "group": "SiH₃", "length_ang": 2.412, "bond_order": 0.93, "charge": 0.39, "angle_from_the_leaving_atom": 122}]}, {"point": "held point 1", "what": "No lower saddle was found for this part, in which Si5–O6 forms. In its place this is the structure relaxed with Ge2–O6 held apart, from which DFT falls to this part's other end when it's let go. But that descent doesn't close the held bond, and stops with those atoms still 2.97 Å apart.", "force_left_on_that_bond_eV_per_ang": 0.02, "free_energy_at_25_C_kJ_per_mol": {"ωB97M-V": 29.5, "PBE0-D3(BJ)": 31.8, "r²SCAN-D4": 23.1, "LC-ωPBE-D3(BJ)": 36.2, "ωB97M-V in C-PCM": 24.3}, "energy_without_thermal_terms_by_ωB97M-V_kJ_per_mol": -45.4, "centre": "Ge2", "centre's_charge": 0.89, "centre's_neighbours": [{"atoms": "Ge2–Si5", "group": "SiH₃, which leaves", "length_ang": 2.405, "bond_order": 0.93, "charge": 0.42}, {"atoms": "Ge2–O1", "group": "OH", "length_ang": 1.807, "bond_order": 0.79, "charge": -0.9, "hydrogen_bonds_accepted": 0, "angle_from_the_leaving_atom": 116}, {"atoms": "Ge2–F3", "group": "F", "length_ang": 1.867, "bond_order": 0.5, "charge": -0.65, "hydrogen_bonds_accepted": 0, "angle_from_the_leaving_atom": 99}, {"atoms": "Ge2–Si4", "group": "SiH₃", "length_ang": 2.403, "bond_order": 0.94, "charge": 0.42, "angle_from_the_leaving_atom": 128}, {"atoms": "Ge2–O6", "group": "O(O)", "length_ang": 3.459, "bond_order": 0, "charge": -0.6, "hydrogen_bonds_accepted": 2, "angle_from_the_leaving_atom": 66}]}, {"point": "intermediate 1", "what": "an intermediate with the bond whole", "molecules": "GeSi₂H₈O₃F⁻ + 3 H₂O", "free_energy_at_25_C_kJ_per_mol": {"ωB97M-V": -6.7, "PBE0-D3(BJ)": 1.3, "r²SCAN-D4": -3.7, "LC-ωPBE-D3(BJ)": 16.4, "ωB97M-V in C-PCM": -15.0}, "energy_without_thermal_terms_by_ωB97M-V_kJ_per_mol": -84.0, "centre": "Ge2", "centre's_charge": 0.63, "centre's_neighbours": [{"atoms": "Ge2–Si5", "group": "SiH₃(O), which leaves", "length_ang": 2.755, "bond_order": 0.51, "charge": 0.78}, {"atoms": "Ge2–O1", "group": "OH", "length_ang": 1.863, "bond_order": 0.76, "charge": -0.92, "hydrogen_bonds_accepted": 0, "angle_from_the_leaving_atom": 118}, {"atoms": "Ge2–F3", "group": "F", "length_ang": 1.918, "bond_order": 0.49, "charge": -0.63, "hydrogen_bonds_accepted": 1, "angle_from_the_leaving_atom": 104}, {"atoms": "Ge2–Si4", "group": "SiH₃", "length_ang": 2.46, "bond_order": 0.95, "charge": 0.35, "angle_from_the_leaving_atom": 138}]}, {"point": "held point 2", "what": "No lower saddle was found for this part, in which Ge2–Si5 breaks. In its place this is the structure relaxed with Ge2–Si5 held apart, from which DFT falls to the bonded side when it's let go.", "force_left_on_that_bond_eV_per_ang": 0.11, "free_energy_at_25_C_kJ_per_mol": {"ωB97M-V": 0.3, "PBE0-D3(BJ)": 17.9, "r²SCAN-D4": 14.3, "LC-ωPBE-D3(BJ)": 33.4, "ωB97M-V in C-PCM": -11.7}, "energy_without_thermal_terms_by_ωB97M-V_kJ_per_mol": -60.8, "centre": "Ge2", "centre's_charge": 0.43, "centre's_neighbours": [{"atoms": "Ge2–Si5", "group": "SiH₃(O), which leaves", "length_ang": 4.306, "bond_order": 0.04, "charge": 1.0}, {"atoms": "Ge2–O1", "group": "OH", "length_ang": 1.91, "bond_order": 0.71, "charge": -0.93, "hydrogen_bonds_accepted": 0, "angle_from_the_leaving_atom": 117}, {"atoms": "Ge2–F3", "group": "F", "length_ang": 1.919, "bond_order": 0.51, "charge": -0.67, "hydrogen_bonds_accepted": 0, "angle_from_the_leaving_atom": 107}, {"atoms": "Ge2–Si4", "group": "SiH₃", "length_ang": 2.507, "bond_order": 0.95, "charge": 0.29, "angle_from_the_leaving_atom": 143}], "other_imaginary_modes_counted_as_real_per_cm": ["19i", "9i"]}, {"point": "intermediate 2", "what": "an intermediate with the bond broken and nothing in its place", "molecules": "GeSiH₄OF⁻ + SiH₄O₂ + 3 H₂O", "free_energy_at_25_C_kJ_per_mol": {"ωB97M-V": -21.0, "PBE0-D3(BJ)": -4.7, "r²SCAN-D4": -10.6, "LC-ωPBE-D3(BJ)": 13.7, "ωB97M-V in C-PCM": -34.6}, "energy_without_thermal_terms_by_ωB97M-V_kJ_per_mol": -96.7, "centre": "Ge2", "centre's_charge": 0.44, "centre's_neighbours": [{"atoms": "Ge2–Si5", "group": "SiH₃(O), which leaves", "length_ang": 5.424, "bond_order": 0, "charge": 1.01}, {"atoms": "Ge2–O1", "group": "OH", "length_ang": 1.93, "bond_order": 0.67, "charge": -0.83, "hydrogen_bonds_accepted": 1, "angle_from_the_leaving_atom": 48}, {"atoms": "Ge2–F3", "group": "F", "length_ang": 1.942, "bond_order": 0.49, "charge": -0.62, "hydrogen_bonds_accepted": 1, "angle_from_the_leaving_atom": 85}, {"atoms": "Ge2–Si4", "group": "SiH₃", "length_ang": 2.51, "bond_order": 0.97, "charge": 0.29, "angle_from_the_leaving_atom": 47}]}, {"point": "saddle 1", "what": "Between the two ends of its descents, Ge2–O7 forms, O6–O7 breaks and H21 moves from O9 to O6.", "unstable_mode_per_cm": "267i", "that_mode_mostly_changes": ["O6–O7", "Ge2–O7"], "free_energy_at_25_C_kJ_per_mol": {"ωB97M-V": 20.5, "PBE0-D3(BJ)": 19.6, "r²SCAN-D4": -6.0, "LC-ωPBE-D3(BJ)": 57.5, "ωB97M-V in C-PCM": 8.1}, "energy_without_thermal_terms_by_ωB97M-V_kJ_per_mol": -54.7, "centre": "Ge2", "centre's_charge": 0.64, "centre's_neighbours": [{"atoms": "Ge2–Si5", "group": "SiH₃(O), which leaves", "length_ang": 2.896, "bond_order": 0.3, "charge": 0.87}, {"atoms": "Ge2–O1", "group": "OH", "length_ang": 1.89, "bond_order": 0.69, "charge": -0.86, "hydrogen_bonds_accepted": 1, "angle_from_the_leaving_atom": 109}, {"atoms": "Ge2–F3", "group": "F", "length_ang": 1.893, "bond_order": 0.5, "charge": -0.66, "hydrogen_bonds_accepted": 0, "angle_from_the_leaving_atom": 118}, {"atoms": "Ge2–Si4", "group": "SiH₃", "length_ang": 2.462, "bond_order": 0.94, "charge": 0.34, "angle_from_the_leaving_atom": 134}, {"atoms": "Ge2–O7", "group": "O(O)(Si)", "length_ang": 2.482, "bond_order": 0.2, "charge": -0.57, "hydrogen_bonds_accepted": 0, "angle_from_the_leaving_atom": 36}], "other_changing_bonds": [{"atoms": "O6–O7", "length_ang": 1.578, "bond_order": 0.85}]}, {"point": "the products' complex", "molecules": "GeSi₂H₈O₃F⁻ + 3 H₂O", "free_energy_at_25_C_kJ_per_mol": {"ωB97M-V": -478.6, "PBE0-D3(BJ)": -450.6, "r²SCAN-D4": -469.9, "LC-ωPBE-D3(BJ)": -467.7, "ωB97M-V in C-PCM": -483.8}, "energy_without_thermal_terms_by_ωB97M-V_kJ_per_mol": -555.4, "centre": "Ge2", "centre's_charge": 1.33, "centre's_neighbours": [{"atoms": "Ge2–Si5", "group": "SiH₃(O), which leaves", "length_ang": 3.221, "bond_order": 0, "charge": 1.01}, {"atoms": "Ge2–O1", "group": "O(Si)", "length_ang": 1.901, "bond_order": 0.54, "charge": -0.99, "hydrogen_bonds_accepted": 1}, {"atoms": "Ge2–F3", "group": "F", "length_ang": 2.027, "bond_order": 0.34, "charge": -0.66, "hydrogen_bonds_accepted": 1}, {"atoms": "Ge2–Si4", "group": "SiH₃", "length_ang": 2.384, "bond_order": 0.9, "charge": 0.4}, {"atoms": "Ge2–O6", "group": "OH", "length_ang": 1.828, "bond_order": 0.69, "charge": -0.85, "hydrogen_bonds_accepted": 1}, {"atoms": "Ge2–O9", "group": "OH", "length_ang": 1.817, "bond_order": 0.72, "charge": -0.88, "hydrogen_bonds_accepted": 0}]}], "barrier": {"at_25_C_kJ_per_mol": {"ωB97M-V": 54.2, "PBE0-D3(BJ)": 38.3, "r²SCAN-D4": 23.1, "LC-ωPBE-D3(BJ)": 58.7, "ωB97M-V in C-PCM": 49.8}, "range_over_the_methods_kJ_per_mol": 35.6, "that_range_as_percent_of_ωB97M-V's_barrier": 66, "by_ωB97M-V_it_runs": "from intermediate 5, a side well that is reached more easily than that top, to saddle 1", "its_parts_by_ωB97M-V_kJ_per_mol": {"energy_in_a_vacuum": 66.6, "the_continuum": -7.0, "zero_point_energy": -6.0, "thermal_enthalpy": 0.1, "minus_T_times_entropy": 0.6}, "the_same_rise_by_the_structures'_B3LYP-D4_kJ_per_mol": 43.2}, "rates": [{"celsius": 25, "barrier_by_ωB97M-V_kJ_per_mol": 54.2, "log10_of_the_rate_per_second_with_1_mol_per_L_of_etchant": {"ωB97M-V": 3.3, "PBE0-D3(BJ)": 6.1, "r²SCAN-D4": 8.7, "LC-ωPBE-D3(BJ)": 2.5, "ωB97M-V in C-PCM": 4.1}}, {"celsius": 80, "barrier_by_ωB97M-V_kJ_per_mol": 54.2, "log10_of_the_rate_per_second_with_1_mol_per_L_of_etchant": {"ωB97M-V": 4.8, "PBE0-D3(BJ)": 6.4, "r²SCAN-D4": 7.7, "LC-ωPBE-D3(BJ)": 2.6, "ωB97M-V in C-PCM": 5.5}}], "another_path": {"mechanism": "oxidation in several steps", "points": ["the reactants' complex", {"point": "saddle 2", "what": "Between the two ends of its descents, Ge2–O6 forms.", "unstable_mode_per_cm": "74i", "that_mode_mostly_changes": ["Ge2–O6"], "free_energy_at_25_C_kJ_per_mol": {"ωB97M-V": 34.4, "PBE0-D3(BJ)": 35.7, "r²SCAN-D4": 28.8, "LC-ωPBE-D3(BJ)": 38.7, "ωB97M-V in C-PCM": 30.1}, "energy_without_thermal_terms_by_ωB97M-V_kJ_per_mol": -44.3, "centre": "Ge2", "centre's_charge": 0.88, "centre's_neighbours": [{"atoms": "Ge2–Si5", "group": "SiH₃, which leaves", "length_ang": 2.401, "bond_order": 0.95, "charge": 0.44}, {"atoms": "Ge2–O1", "group": "OH", "length_ang": 1.809, "bond_order": 0.79, "charge": -0.86, "hydrogen_bonds_accepted": 1, "angle_from_the_leaving_atom": 106}, {"atoms": "Ge2–F3", "group": "F", "length_ang": 1.838, "bond_order": 0.55, "charge": -0.62, "hydrogen_bonds_accepted": 0, "angle_from_the_leaving_atom": 102}, {"atoms": "Ge2–Si4", "group": "SiH₃", "length_ang": 2.406, "bond_order": 0.94, "charge": 0.42, "angle_from_the_leaving_atom": 129}, {"atoms": "Ge2–O6", "group": "O(O)", "length_ang": 3.305, "bond_order": 0.03, "charge": -0.6, "hydrogen_bonds_accepted": 2, "angle_from_the_leaving_atom": 92}]}, {"point": "intermediate 3", "what": "an adduct", "molecules": "GeSi₂H₈O₃F⁻ + 3 H₂O", "free_energy_at_25_C_kJ_per_mol": {"ωB97M-V": -10.0, "PBE0-D3(BJ)": -3.9, "r²SCAN-D4": -14.2, "LC-ωPBE-D3(BJ)": -2.1, "ωB97M-V in C-PCM": -20.5}, "energy_without_thermal_terms_by_ωB97M-V_kJ_per_mol": -90.1, "centre": "Ge2", "centre's_charge": 0.89, "centre's_neighbours": [{"atoms": "Ge2–Si5", "group": "SiH₃, which leaves", "length_ang": 2.401, "bond_order": 0.93, "charge": 0.41}, {"atoms": "Ge2–O1", "group": "OH", "length_ang": 1.863, "bond_order": 0.65, "charge": -0.81, "hydrogen_bonds_accepted": 2, "angle_from_the_leaving_atom": 115}, {"atoms": "Ge2–F3", "group": "F", "length_ang": 1.982, "bond_order": 0.38, "charge": -0.71, "hydrogen_bonds_accepted": 0, "angle_from_the_leaving_atom": 91}, {"atoms": "Ge2–Si4", "group": "SiH₃", "length_ang": 2.4, "bond_order": 0.92, "charge": 0.4, "angle_from_the_leaving_atom": 131}, {"atoms": "Ge2–O7", "group": "O(O)", "length_ang": 1.994, "bond_order": 0.48, "charge": -0.53, "hydrogen_bonds_accepted": 1, "angle_from_the_leaving_atom": 94}]}, {"point": "saddle 3", "what": "Between the two ends of its descents, Si5–O6 forms and Ge2–O6 breaks.", "unstable_mode_per_cm": "67i", "that_mode_mostly_changes": ["Si5–O6"], "free_energy_at_25_C_kJ_per_mol": {"ωB97M-V": 24.5, "PBE0-D3(BJ)": 27.5, "r²SCAN-D4": 21.5, "LC-ωPBE-D3(BJ)": 32.3, "ωB97M-V in C-PCM": 16.6}, "energy_without_thermal_terms_by_ωB97M-V_kJ_per_mol": -54.6, "centre": "Ge2", "centre's_charge": 0.88, "centre's_neighbours": [{"atoms": "Ge2–Si5", "group": "SiH₃(O), which leaves", "length_ang": 2.391, "bond_order": 0.92, "charge": 0.48}, {"atoms": "Ge2–O1", "group": "OH", "length_ang": 1.823, "bond_order": 0.75, "charge": -0.86, "hydrogen_bonds_accepted": 1, "angle_from_the_leaving_atom": 112}, {"atoms": "Ge2–F3", "group": "F", "length_ang": 1.833, "bond_order": 0.55, "charge": -0.62, "hydrogen_bonds_accepted": 0, "angle_from_the_leaving_atom": 109}, {"atoms": "Ge2–Si4", "group": "SiH₃", "length_ang": 2.413, "bond_order": 0.94, "charge": 0.41, "angle_from_the_leaving_atom": 124}, {"atoms": "Ge2–O6", "group": "O(O)(Si)", "length_ang": 2.869, "bond_order": 0.07, "charge": -0.53, "hydrogen_bonds_accepted": 2, "angle_from_the_leaving_atom": 52}], "other_changing_bonds": [{"atoms": "Si5–O6", "length_ang": 2.328, "bond_order": 0.15}]}, "intermediate 1", "held point 2", "intermediate 2", "saddle 1", "the products' complex"], "barrier_at_25_C_kJ_per_mol": {"ωB97M-V": 54.2, "PBE0-D3(BJ)": 38.3, "r²SCAN-D4": 35.7, "LC-ωPBE-D3(BJ)": 59.5, "ωB97M-V in C-PCM": 49.8}}, "other_minima": [{"point": "intermediate 4", "what": "an adduct", "molecules": "GeSi₂H₈O₂F⁻ + H₂O₂ + 2 H₂O", "free_energy_at_25_C_kJ_per_mol": {"ωB97M-V": 0.6, "PBE0-D3(BJ)": 5.9, "r²SCAN-D4": 1.7, "LC-ωPBE-D3(BJ)": 5.1, "ωB97M-V in C-PCM": -6.9}, "energy_without_thermal_terms_by_ωB97M-V_kJ_per_mol": -76.2, "centre": "Ge2", "centre's_charge": 0.86, "centre's_neighbours": [{"atoms": "Ge2–Si5", "group": "SiH₃, which leaves", "length_ang": 2.385, "bond_order": 0.94, "charge": 0.43}, {"atoms": "Ge2–O1", "group": "OH", "length_ang": 1.836, "bond_order": 0.71, "charge": -0.86, "hydrogen_bonds_accepted": 1, "angle_from_the_leaving_atom": 113}, {"atoms": "Ge2–F3", "group": "F", "length_ang": 2.356, "bond_order": 0.17, "charge": -0.7, "hydrogen_bonds_accepted": 1, "angle_from_the_leaving_atom": 76}, {"atoms": "Ge2–Si4", "group": "SiH₃", "length_ang": 2.389, "bond_order": 0.94, "charge": 0.43, "angle_from_the_leaving_atom": 126}, {"atoms": "Ge2–O9", "group": "OH", "length_ang": 1.888, "bond_order": 0.63, "charge": -0.87, "hydrogen_bonds_accepted": 1, "angle_from_the_leaving_atom": 100}]}, {"point": "intermediate 5", "what": "an intermediate with the bond broken and nothing in its place", "molecules": "GeSiH₄OF⁻ + SiH₄O + H₂O₂ + 2 H₂O", "free_energy_at_25_C_kJ_per_mol": {"ωB97M-V": -33.7, "PBE0-D3(BJ)": -18.7, "r²SCAN-D4": -23.1, "LC-ωPBE-D3(BJ)": -1.2, "ωB97M-V in C-PCM": -41.7}, "energy_without_thermal_terms_by_ωB97M-V_kJ_per_mol": -114.3, "centre": "Ge2", "centre's_charge": 0.45, "centre's_neighbours": [{"atoms": "Ge2–Si5", "group": "SiH₃(O), which leaves", "length_ang": 5.003, "bond_order": 0, "charge": 1.02}, {"atoms": "Ge2–O1", "group": "OH", "length_ang": 1.923, "bond_order": 0.69, "charge": -0.83, "hydrogen_bonds_accepted": 1, "angle_from_the_leaving_atom": 38}, {"atoms": "Ge2–F3", "group": "F", "length_ang": 1.967, "bond_order": 0.46, "charge": -0.6, "hydrogen_bonds_accepted": 2, "angle_from_the_leaving_atom": 84}, {"atoms": "Ge2–Si4", "group": "SiH₃", "length_ang": 2.514, "bond_order": 0.97, "charge": 0.29, "angle_from_the_leaving_atom": 56}]}], "rival_saddles": [{"between_the_same_states_as": "saddle 1", "point": "saddle 8", "what": "Between the two ends of its descents, Ge2–O7 forms, O6–O7 breaks and H18 moves from O9 to O6.", "unstable_mode_per_cm": "314i", "that_mode_mostly_changes": ["O6–O7", "Ge2–O7"], "free_energy_at_25_C_kJ_per_mol": {"ωB97M-V": 21.4, "PBE0-D3(BJ)": 22.0, "r²SCAN-D4": -7.4, "LC-ωPBE-D3(BJ)": 63.3, "ωB97M-V in C-PCM": 6.4}, "energy_without_thermal_terms_by_ωB97M-V_kJ_per_mol": -58.5, "centre": "Ge2", "centre's_charge": 0.62, "centre's_neighbours": [{"atoms": "Ge2–Si5", "group": "SiH₃(O), which leaves", "length_ang": 2.997, "bond_order": 0.24, "charge": 0.9}, {"atoms": "Ge2–O1", "group": "OH", "length_ang": 1.887, "bond_order": 0.71, "charge": -0.85, "hydrogen_bonds_accepted": 1, "angle_from_the_leaving_atom": 110}, {"atoms": "Ge2–F3", "group": "F", "length_ang": 1.906, "bond_order": 0.5, "charge": -0.62, "hydrogen_bonds_accepted": 1, "angle_from_the_leaving_atom": 112}, {"atoms": "Ge2–Si4", "group": "SiH₃", "length_ang": 2.489, "bond_order": 0.91, "charge": 0.31, "angle_from_the_leaving_atom": 139}, {"atoms": "Ge2–O7", "group": "O(O)(Si)", "length_ang": 2.529, "bond_order": 0.17, "charge": -0.57, "hydrogen_bonds_accepted": 0, "angle_from_the_leaving_atom": 35}], "other_changing_bonds": [{"atoms": "O6–O7", "length_ang": 1.59, "bond_order": 0.86}, {"atoms": "O6–H18", "length_ang": 1.909, "bond_order": 0.06}]}], "ways_into_side_wells": [{"from": "intermediate 2", "to": "an intermediate with the bond broken and nothing in its place", "point": "saddle 4", "what": "Between the two ends of its descents, Si5–O10 forms.", "unstable_mode_per_cm": "93i", "that_mode_mostly_changes": ["Si5–O10"], "free_energy_at_25_C_kJ_per_mol": {"ωB97M-V": 12.3, "PBE0-D3(BJ)": 31.7, "r²SCAN-D4": 22.7, "LC-ωPBE-D3(BJ)": 50.6, "ωB97M-V in C-PCM": -3.5}, "energy_without_thermal_terms_by_ωB97M-V_kJ_per_mol": -68.3, "centre": "Ge2", "centre's_charge": 0.44, "centre's_neighbours": [{"atoms": "Ge2–Si5", "group": "SiH₃(O)(O), which leaves", "length_ang": 5.332, "bond_order": 0, "charge": 1.01}, {"atoms": "Ge2–O1", "group": "OH", "length_ang": 1.929, "bond_order": 0.67, "charge": -0.84, "hydrogen_bonds_accepted": 1, "angle_from_the_leaving_atom": 48}, {"atoms": "Ge2–F3", "group": "F", "length_ang": 1.941, "bond_order": 0.49, "charge": -0.62, "hydrogen_bonds_accepted": 1, "angle_from_the_leaving_atom": 46}, {"atoms": "Ge2–Si4", "group": "SiH₃", "length_ang": 2.511, "bond_order": 0.96, "charge": 0.29, "angle_from_the_leaving_atom": 93}], "other_changing_bonds": [{"atoms": "Si5–O10", "length_ang": 2.339, "bond_order": 0.19}]}, {"from": "an intermediate with the bond broken and nothing in its place", "to": "an intermediate with the bond broken and nothing in its place", "point": "saddle 5", "what": "Between the two ends of its descents, H24 moves from O10 to O1.", "unstable_mode_per_cm": "671i", "that_mode_mostly_changes": ["O1–H24", "O10–H24"], "free_energy_at_25_C_kJ_per_mol": {"ωB97M-V": 11.4, "PBE0-D3(BJ)": 25.0, "r²SCAN-D4": 9.9, "LC-ωPBE-D3(BJ)": 46.8, "ωB97M-V in C-PCM": 0.5}, "energy_without_thermal_terms_by_ωB97M-V_kJ_per_mol": -67.0, "centre": "Ge2", "centre's_charge": 0.44, "centre's_neighbours": [{"atoms": "Ge2–Si5", "group": "SiH₃(O)(O), which leaves", "length_ang": 4.74, "bond_order": 0, "charge": 1.01}, {"atoms": "Ge2–O1", "group": "OH", "length_ang": 1.962, "bond_order": 0.62, "charge": -0.76, "hydrogen_bonds_accepted": 1, "angle_from_the_leaving_atom": 47}, {"atoms": "Ge2–F3", "group": "F", "length_ang": 1.964, "bond_order": 0.47, "charge": -0.59, "hydrogen_bonds_accepted": 2, "angle_from_the_leaving_atom": 67}, {"atoms": "Ge2–Si4", "group": "SiH₃", "length_ang": 2.513, "bond_order": 0.98, "charge": 0.31, "angle_from_the_leaving_atom": 59}], "other_changing_bonds": [{"atoms": "O1–H24", "length_ang": 1.215, "bond_order": 0.42}, {"atoms": "Si5–O10", "length_ang": 1.865, "bond_order": 0.43}, {"atoms": "O10–H24", "length_ang": 1.205, "bond_order": 0.42}]}, {"from": "an intermediate with the bond broken and nothing in its place", "to": "intermediate 5", "point": "saddle 6", "what": "Between the two ends of its descents, Si5–O7 breaks and H21 moves from O1 to O7.", "unstable_mode_per_cm": "504i", "that_mode_mostly_changes": ["O7–H21", "O1–H21"], "free_energy_at_25_C_kJ_per_mol": {"ωB97M-V": -5.5, "PBE0-D3(BJ)": 10.3, "r²SCAN-D4": 1.9, "LC-ωPBE-D3(BJ)": 26.6, "ωB97M-V in C-PCM": -14.3}, "energy_without_thermal_terms_by_ωB97M-V_kJ_per_mol": -75.0, "centre": "Ge2", "centre's_charge": 0.45, "centre's_neighbours": [{"atoms": "Ge2–Si5", "group": "SiH₃(O)(O), which leaves", "length_ang": 4.146, "bond_order": 0, "charge": 1.01}, {"atoms": "Ge2–O1", "group": "OH₂", "length_ang": 1.997, "bond_order": 0.57, "charge": -0.76, "hydrogen_bonds_accepted": 0, "angle_from_the_leaving_atom": 63}, {"atoms": "Ge2–F3", "group": "F", "length_ang": 1.927, "bond_order": 0.52, "charge": -0.61, "hydrogen_bonds_accepted": 1, "angle_from_the_leaving_atom": 153}, {"atoms": "Ge2–Si4", "group": "SiH₃", "length_ang": 2.514, "bond_order": 0.97, "charge": 0.31, "angle_from_the_leaving_atom": 92}], "other_changing_bonds": [{"atoms": "O1–H21", "length_ang": 1.171, "bond_order": 0.46}, {"atoms": "Si5–O7", "length_ang": 2.102, "bond_order": 0.3}, {"atoms": "O7–H21", "length_ang": 1.25, "bond_order": 0.38}]}, {"from": "the reactants' complex", "to": "intermediate 4", "point": "saddle 7", "what": "Between the two ends of its descents, Ge2–O9 forms and H22 moves from O9 to O10.", "unstable_mode_per_cm": "464i", "that_mode_mostly_changes": ["O10–H22", "O9–H22"], "free_energy_at_25_C_kJ_per_mol": {"ωB97M-V": 32.0, "PBE0-D3(BJ)": 31.2, "r²SCAN-D4": 21.6, "LC-ωPBE-D3(BJ)": 35.7, "ωB97M-V in C-PCM": 19.3}, "energy_without_thermal_terms_by_ωB97M-V_kJ_per_mol": -40.2, "centre": "Ge2", "centre's_charge": 0.87, "centre's_neighbours": [{"atoms": "Ge2–Si5", "group": "SiH₃, which leaves", "length_ang": 2.393, "bond_order": 0.94, "charge": 0.42}, {"atoms": "Ge2–O1", "group": "OH", "length_ang": 1.83, "bond_order": 0.74, "charge": -0.84, "hydrogen_bonds_accepted": 1, "angle_from_the_leaving_atom": 116}, {"atoms": "Ge2–F3", "group": "F", "length_ang": 1.934, "bond_order": 0.42, "charge": -0.69, "hydrogen_bonds_accepted": 0, "angle_from_the_leaving_atom": 92}, {"atoms": "Ge2–Si4", "group": "SiH₃", "length_ang": 2.392, "bond_order": 0.95, "charge": 0.43, "angle_from_the_leaving_atom": 132}, {"atoms": "Ge2–O9", "group": "OH₂", "length_ang": 2.221, "bond_order": 0.31, "charge": -0.81, "hydrogen_bonds_accepted": 0, "angle_from_the_leaving_atom": 86}], "other_changing_bonds": [{"atoms": "O9–H22", "length_ang": 1.146, "bond_order": 0.49}, {"atoms": "O10–H22", "length_ang": 1.288, "bond_order": 0.37}]}], "net_reaction": {"about": "That bond's reaction with the neutral reagent, between separate molecules in the continuum with no explicit water, each at 1 mol/L but for water, which is pure. The path's own products may differ from these, as by taking up water. Against eight measured equilibria, ωB97M-V's net reactions are 28 kJ/mol (109%) too favourable for the four in which HF replaces a borate's OH, and 6 (47%) off on average for the rest.", "smiles": "OO + [OH][Ge]([F])([SiH3])[SiH3] >> O + [OH][Ge]([F])([SiH3])[O][SiH3]", "free_energy_at_25_C_kJ_per_mol": {"ωB97M-V": -455.3, "PBE0-D3(BJ)": -433.5, "r²SCAN-D4": -446.9, "LC-ωPBE-D3(BJ)": -448.9, "CCSD(T)": -464.5, "ωB97M-V in C-PCM": -456.1}, "energy_without_thermal_terms_by_ωB97M-V_kJ_per_mol": -468.3}, "other_saddles_or_held_points": {"about": "These are the structures' own B3LYP-D4 energies, with no thermal terms, above the reactants' complex. None is on the paths above.", "list": [{"between": ["the products' complex", "intermediate 5"], "is_a_saddle": true, "energy_kJ_per_mol": -2.9, "changing_bonds_ang": ["Ge–O 2.47", "O–O 1.62"]}, {"between": ["intermediate 4", "intermediate 1"], "is_a_saddle": true, "energy_kJ_per_mol": 29.2, "changing_bonds_ang": ["Ge–O 2.64", "Si–O 2.52", "O–H 1.52", "O–H 1.03"]}, {"between": ["the products' complex", "intermediate 3"], "is_a_saddle": true, "energy_kJ_per_mol": 49.0, "changing_bonds_ang": ["Ge–Si 2.45", "Ge–O 2.15", "Si–O 2.09", "O–O 1.52", "O–H 1.85"]}, {"between": ["intermediate 1", "a side reaction's product"], "is_a_saddle": true, "energy_kJ_per_mol": 57.4, "changing_bonds_ang": ["Ge–F 1.88", "Ge–O 2.55", "Si–H 1.64", "O–O 1.76", "O–H 1.69"]}]}, "starts_in_the_search": 15101, "series": ["Ge(SiH₃)–SiH₃, with OH or F on the centre, in which what changes is the number of F groups on the centre", "Ge(SiH₃)(OH)F–SiH₃ with each etchant"], "structures_ang": {"the separate cluster": ["O -0.848 0.313 -1.930", "Ge -0.339 -0.242 -0.282", "F -1.429 -1.676 -0.009", "Si -0.994 1.308 1.446", "Si 1.840 -1.202 -0.611", "H -1.659 0.847 -1.923", "H -0.718 0.681 2.760", "H -2.442 1.588 1.293", "H -0.202 2.551 1.288", "H 2.783 -0.117 -0.976", "H 2.266 -1.853 0.650", "H 1.742 -2.198 -1.706"], "the reactants' complex": ["O -0.454 -0.044 0.657", "Ge 1.102 -0.814 0.911", "F 1.132 -1.190 2.712", "Si 1.201 -3.018 -0.065", "Si 2.923 0.751 0.688", "O -2.002 -1.096 -1.086", "O -1.258 -0.879 -2.308", "O -2.011 0.529 2.741", "O -1.615 1.784 -2.635", "O -0.395 2.382 -0.297", "H -1.377 -0.705 -0.368", "H 2.400 -3.736 0.438", "H -0.021 -3.773 0.312", "H 1.282 -2.911 -1.543", "H 3.015 1.208 -0.722", "H 2.673 1.918 1.572", "H 4.204 0.104 1.075", "H -1.421 0.086 -2.492", "H -1.422 0.297 1.965", "H -2.902 0.582 2.365", "H -2.551 2.031 -2.587", "H -1.221 2.088 -1.774", "H -0.407 1.458 0.117", "H -0.874 2.949 0.325"], "held point 1": ["O -1.082 1.702 1.951", "Ge -0.871 1.543 0.164", "F -1.175 3.348 -0.203", "Si -2.860 0.742 -0.921", "Si 1.401 1.392 -0.609", "O 0.763 -1.319 1.216", "O -0.542 -0.930 0.673", "O -0.465 -2.316 -1.719", "O 0.946 0.330 3.178", "O 2.045 -2.587 -0.661", "H -0.351 1.250 2.446", "H -2.662 0.829 -2.390", "H -3.990 1.622 -0.526", "H -3.166 -0.659 -0.548", "H 2.350 1.356 0.529", "H 1.584 0.209 -1.479", "H 1.669 2.617 -1.409", "H -0.588 -1.426 -0.183", "H 0.494 -2.479 -1.540", "H -0.481 -1.687 -2.457", "H 1.765 0.834 3.066", "H 0.933 -0.339 2.402", "H 1.604 -2.057 0.087", "H 2.678 -1.976 -1.066"], "intermediate 1": ["O -1.426 1.898 -1.275", "Ge -0.052 0.707 -1.676", "F 1.320 1.632 -0.706", "Si 0.527 1.686 -3.857", "Si -0.121 -1.784 -0.500", "O -0.175 -3.428 0.187", "O 0.112 -3.384 1.615", "O 1.452 -1.197 2.865", "O -2.055 1.407 1.469", "O 0.639 1.297 1.923", "H -1.759 1.713 -0.370", "H -0.453 1.307 -4.918", "H 1.862 1.211 -4.326", "H 0.581 3.178 -3.827", "H 1.286 -1.448 -0.181", "H -1.166 -1.160 0.344", "H -0.460 -2.319 -1.840", "H -0.773 -3.473 2.013", "H 0.989 -1.944 2.430", "H 1.223 -1.276 3.803", "H -2.374 2.213 1.900", "H -1.090 1.361 1.697", "H 0.983 1.403 1.010", "H 0.930 0.403 2.219"], "held point 2": ["O -3.829 2.991 1.823", "Ge -2.278 3.218 0.731", "F -1.189 3.931 2.141", "Si -3.004 5.507 0.009", "Si -0.339 -0.376 -0.636", "O 0.528 -1.716 -1.212", "O -0.224 -2.916 -0.883", "O 3.076 -2.423 -2.059", "O 1.195 -3.884 1.111", "O 3.757 -3.798 0.203", "H -3.879 2.063 2.099", "H -4.078 5.489 -1.036", "H -1.889 6.298 -0.604", "H -3.540 6.369 1.113", "H -1.672 -0.345 -1.276", "H 0.517 0.751 -1.063", "H -0.462 -0.467 0.834", "H 0.315 -3.290 -0.114", "H 2.183 -2.099 -1.806", "H 3.587 -1.624 -2.258", "H 1.121 -3.311 1.890", "H 2.154 -3.850 0.851", "H 4.339 -3.255 0.756", "H 3.608 -3.264 -0.617"], "intermediate 2": ["O -1.151 1.534 -0.815", "Ge -1.955 2.351 0.738", "F -2.419 0.654 1.559", "Si 0.205 2.455 2.012", "Si 2.910 0.104 -0.101", "O 1.334 -0.469 -0.319", "O 0.833 0.120 -1.550", "O -2.028 -2.983 -0.737", "O -0.830 -1.465 1.180", "O -0.338 -2.132 -2.807", "H 0.082 -1.343 -2.407", "H 0.966 1.176 2.153", "H 1.176 3.450 1.454", "H -0.056 2.915 3.413", "H 3.317 -0.536 1.168", "H 2.912 1.579 -0.010", "H 3.753 -0.342 -1.233", "H -0.050 -1.107 0.709", "H -1.639 -2.430 -0.009", "H -1.783 1.540 -1.549", "H -2.923 -2.634 -0.864", "H -1.406 -0.681 1.339", "H 0.045 0.696 -1.213", "H -0.956 -2.452 -2.112"], "saddle 1": ["O 1.468 0.879 -1.394", "Ge 1.194 1.532 0.359", "F 2.553 2.848 0.286", "Si -0.654 3.053 -0.215", "Si 1.509 -0.656 2.229", "O -0.802 -1.817 1.282", "O 0.148 -0.561 1.186", "O 0.223 -2.886 -0.996", "O -2.665 -0.504 -0.300", "O -0.661 -0.632 -2.271", "H 2.149 0.189 -1.378", "H -0.596 3.545 -1.623", "H -1.991 2.415 -0.030", "H -0.633 4.251 0.673", "H 1.237 -1.955 2.916", "H 1.598 0.342 3.324", "H 2.834 -0.839 1.582", "H -0.446 -2.326 0.503", "H -0.213 -3.671 -1.359", "H -0.086 -2.130 -1.561", "H -2.086 -0.957 0.359", "H -2.753 0.403 0.028", "H -1.394 -0.486 -1.631", "H 0.068 -0.035 -1.969"], "the products' complex": ["O -0.200 -1.302 -0.576", "Ge 0.604 0.348 -0.080", "F 1.515 2.030 0.591", "Si -0.213 1.736 -1.838", "Si 0.350 -2.841 -0.456", "O -0.210 0.288 1.555", "O -2.975 0.565 1.128", "O -2.842 -1.059 -1.172", "O 2.253 -0.414 -0.079", "O 2.940 1.775 2.833", "H 0.084 1.052 2.076", "H 0.952 2.321 -2.547", "H -1.026 2.824 -1.241", "H -1.041 0.970 -2.801", "H 1.418 -3.137 -1.447", "H 0.880 -3.148 0.899", "H -0.790 -3.756 -0.726", "H -3.052 0.041 0.301", "H -2.909 -0.593 -2.018", "H -2.020 0.492 1.348", "H 2.911 0.248 0.185", "H -1.869 -1.161 -1.015", "H 2.414 1.875 2.004", "H 2.826 0.844 3.076"], "saddle 2": ["O 0.425 -1.820 0.068", "Ge 1.384 -0.323 -0.269", "F 2.692 -0.999 -1.368", "Si 0.343 1.219 -1.794", "Si 2.607 0.124 1.748", "O -1.491 0.403 1.191", "O -1.328 -0.823 1.976", "O -2.978 -0.339 -0.747", "O 0.277 2.249 1.627", "O -1.453 -2.252 -1.837", "H -0.221 -2.025 -0.661", "H -0.145 0.443 -2.961", "H 1.409 2.154 -2.237", "H -0.767 1.977 -1.180", "H 3.257 1.452 1.667", "H 3.661 -0.923 1.827", "H 1.732 0.017 2.936", "H -0.711 -1.338 1.407", "H -2.380 -0.005 0.029", "H -3.127 0.435 -1.309", "H -0.410 1.508 1.524", "H 0.411 2.342 2.581", "H -2.056 -1.523 -1.517", "H -1.131 -1.954 -2.701"], "intermediate 3": ["O -0.472 1.461 -0.250", "Ge -0.695 -0.247 -0.960", "F -2.346 0.471 -1.788", "Si -2.065 -1.696 0.376", "Si 0.291 -0.564 -3.126", "O 2.158 -0.390 -0.596", "O 0.928 -0.852 0.027", "O 2.041 2.172 0.360", "O -0.813 1.354 2.535", "O 1.200 -0.598 2.675", "H -1.121 2.051 -0.666", "H -2.710 -2.702 -0.508", "H -1.301 -2.417 1.428", "H -3.131 -0.890 1.026", "H -0.779 -0.812 -4.127", "H 1.220 -1.723 -3.150", "H 1.028 0.659 -3.540", "H -0.763 1.457 1.559", "H 2.105 2.192 1.327", "H 1.075 2.049 0.170", "H 2.250 0.530 -0.236", "H -0.137 0.665 2.716", "H 1.117 -0.728 1.689", "H 0.920 -1.441 3.061"], "saddle 3": ["O -1.238 0.747 -1.675", "Ge 0.578 0.601 -1.609", "F 0.936 1.061 -3.347", "Si 1.476 2.519 -0.454", "Si 1.285 -1.651 -1.226", "O -0.308 -1.226 0.418", "O -1.660 -1.432 -0.082", "O -0.810 0.658 2.236", "O 0.026 -3.158 2.224", "O -2.096 2.394 0.448", "H -1.617 -0.054 -1.244", "H 0.745 3.740 -0.876", "H 1.370 2.341 1.014", "H 2.907 2.645 -0.831", "H 0.286 -2.701 -1.551", "H 2.069 -1.805 0.023", "H 2.330 -1.853 -2.298", "H -1.605 -2.298 -0.526", "H 0.037 1.063 2.476", "H -0.575 -0.042 1.559", "H -0.106 -2.423 1.558", "H -0.489 -2.884 2.997", "H -1.869 1.914 -0.377", "H -1.672 1.842 1.144"], "intermediate 4": ["O 0.640 -0.981 -0.485", "Ge -0.235 0.601 -0.161", "F -2.159 -0.709 0.205", "Si -1.662 1.180 -1.987", "Si -0.723 0.942 2.149", "O -1.091 -2.895 -1.686", "O -2.358 -2.864 -0.998", "O 2.338 -1.466 1.651", "O 1.290 1.701 -0.324", "O 3.223 1.213 1.506", "H 0.037 -1.667 -0.841", "H -1.997 -0.045 -2.756", "H -1.001 2.144 -2.910", "H -2.909 1.806 -1.480", "H 0.288 1.818 2.802", "H -0.745 -0.360 2.860", "H -2.049 1.598 2.280", "H -2.303 -1.975 -0.485", "H 2.724 -0.563 1.682", "H 1.713 -1.411 0.892", "H 1.637 1.723 -1.230", "H 2.556 1.429 0.800", "H -1.298 -2.493 -2.550", "H 4.084 1.276 1.066"], "intermediate 5": ["O 2.556 -0.105 0.950", "Ge 2.716 0.494 -0.871", "F 1.644 -0.983 -1.603", "Si 0.708 1.988 -0.635", "Si -0.523 0.271 2.937", "O -2.450 0.080 -1.685", "O -2.748 -0.988 -0.769", "O -0.320 -0.545 -3.478", "O -0.405 -2.058 -0.188", "O 0.402 -0.836 2.135", "H 0.429 -0.700 -2.867", "H -0.516 1.366 -0.034", "H 0.264 2.543 -1.951", "H 1.000 3.183 0.219", "H -0.700 -0.163 4.347", "H -1.862 0.363 2.305", "H 0.126 1.606 2.917", "H -1.843 -1.397 -0.589", "H 0.321 -1.707 -0.750", "H -1.069 -0.346 -2.882", "H 3.329 -0.633 1.200", "H -2.135 0.798 -1.102", "H -0.195 -1.692 0.703", "H 1.272 -0.538 1.693"], "saddle 4": ["O 1.022 2.509 -0.398", "Ge 2.833 1.869 -0.217", "F 2.386 0.605 1.186", "Si 2.465 0.135 -1.995", "Si -1.669 0.579 2.332", "O -0.933 0.846 -0.313", "O -1.742 1.304 0.789", "O -2.074 -1.186 -1.730", "O -0.353 -2.698 -0.207", "O 0.150 -0.745 1.694", "H -1.836 -1.135 -2.668", "H 3.424 -1.008 -1.864", "H 2.690 0.672 -3.376", "H 1.103 -0.481 -2.022", "H -2.822 1.433 2.788", "H -0.578 0.984 3.245", "H -2.187 -0.799 2.461", "H -0.846 -3.422 0.207", "H -1.001 -2.258 -0.811", "H -1.704 -0.368 -1.325", "H 0.888 3.303 0.140", "H -0.171 1.525 -0.338", "H -0.009 -1.413 0.985", "H 0.965 -0.252 1.437"], "saddle 5": ["O 1.560 -0.407 0.112", "Ge 1.614 0.582 -1.581", "F -0.274 0.198 -1.960", "Si 1.074 2.811 -0.555", "Si -1.172 0.897 2.241", "O -2.289 0.236 -0.221", "O -2.031 1.294 0.757", "O -0.543 -2.528 -1.970", "O 1.768 -3.044 -0.566", "O -0.460 -0.621 1.424", "H -0.513 -1.547 -1.994", "H -0.075 3.463 -1.254", "H 2.235 3.737 -0.748", "H 0.767 2.852 0.904", "H -1.647 2.314 2.600", "H 0.226 1.109 2.748", "H -1.996 0.103 3.199", "H 2.464 -3.260 -1.205", "H 0.943 -2.953 -1.105", "H -1.332 -2.739 -1.446", "H 1.783 -1.352 -0.084", "H -1.554 0.346 -0.874", "H -1.098 -1.015 0.800", "H 0.547 -0.477 0.778"], "saddle 6": ["O 0.167 0.965 -0.160", "Ge 1.489 -0.506 -0.434", "F 2.872 0.781 -0.818", "Si 0.867 -0.666 -2.864", "Si -2.321 -1.601 0.782", "O -2.555 0.242 -1.544", "O -2.153 0.272 -0.157", "O 3.431 2.294 1.327", "O 0.838 2.136 2.204", "O -2.325 -3.143 1.569", "H 3.310 1.730 0.527", "H 0.867 0.652 -3.571", "H -0.493 -1.254 -3.096", "H 1.808 -1.547 -3.623", "H -1.485 -2.044 -0.363", "H -1.719 -0.763 1.856", "H -3.770 -1.417 0.518", "H 0.773 1.499 2.932", "H 1.805 2.200 2.003", "H 4.089 1.829 1.865", "H -0.960 0.646 -0.167", "H -2.054 -0.511 -1.915", "H -2.819 -3.178 2.402", "H 0.338 1.386 0.724"], "saddle 7": ["O -1.216 -0.910 0.002", "Ge -1.046 0.910 -0.087", "F -2.862 1.215 0.504", "Si -1.610 1.749 -2.255", "Si -0.154 1.991 1.853", "O 0.191 -2.303 -1.815", "O 1.025 -3.078 -0.919", "O 0.242 -1.562 2.250", "O 1.068 0.699 -0.732", "O 2.108 -1.160 0.442", "H -0.797 -1.235 0.837", "H -2.842 1.067 -2.727", "H -0.520 1.531 -3.239", "H -1.878 3.206 -2.144", "H -0.183 3.458 1.611", "H 1.243 1.581 2.131", "H -1.004 1.689 3.033", "H 1.545 -2.361 -0.412", "H 0.224 -2.502 2.479", "H 1.054 -1.445 1.669", "H 1.134 0.462 -1.670", "H 1.604 -0.150 -0.179", "H -0.390 -1.788 -1.184", "H 3.065 -1.064 0.551"], "saddle 8": ["O 0.432 1.076 -1.449", "Ge -0.968 -0.166 -1.205", "F -1.980 0.909 0.000", "Si -2.399 0.441 -3.149", "Si 0.099 -2.631 0.125", "O 0.676 -1.184 2.368", "O 0.102 -1.101 0.887", "O 1.470 2.122 0.847", "O -0.747 1.305 2.432", "O 3.012 0.082 1.765", "H 0.195 1.820 -2.023", "H -3.801 -0.021 -2.932", "H -1.926 -0.204 -4.410", "H -2.454 1.912 -3.406", "H 0.746 -3.503 1.143", "H -1.244 -3.209 -0.125", "H 0.938 -2.737 -1.095", "H -0.306 0.440 2.574", "H 2.533 0.864 1.379", "H 1.119 1.766 -0.010", "H 0.726 1.977 1.472", "H -1.260 1.169 1.607", "H 3.462 -0.334 1.015", "H 1.575 -0.793 2.191"]}, "run_times": ["search by a learned potential (OrbMol-v2) plus a model of solvation, 3 runs (24 atoms): 365 to 813 s each on 32 vCPUs (AMD EPYC).", "convergence of saddles, with the descents to their ends, by B3LYP-D4 in C-PCM water, in PySCF, 24 runs (24 atoms): 51 to 1,930 s each on 8 vCPUs (AMD EPYC, Intel Xeon).", "relaxation of the lowest candidates by B3LYP-D4 in C-PCM water, in PySCF, 8 runs (24 atoms): 348 to 669 s each on 8 vCPUs (AMD EPYC, Intel Xeon).", "vibrations by B3LYP-D4 in C-PCM water, in PySCF, 19 runs (13 to 24 atoms): 146 to 1,059 s each on 16 vCPUs (AMD EPYC, Intel Xeon).", "def2-TZVPD single points in PySCF, in four functionals in SMD water, and in ωB97M-V also in C-PCM and a vacuum, 31 runs (3 to 24 atoms): 18 to 1,232 s each on 4 vCPUs (AMD EPYC, Intel Xeon).", "search by a learned potential (OrbMol-v2) plus a model of solvation, 7 runs (12 to 24 atoms): 20 to 1,099 s each on 16 vCPUs (AMD EPYC, Intel Xeon).", "relaxed scan of a bond by B3LYP-D4 in C-PCM water, in PySCF, 2 runs (24 atoms): 588 to 911 s each on 8 vCPUs (AMD EPYC).", "relaxation of the lowest candidates by B3LYP-D4 in C-PCM water, in PySCF, 6 runs (3 to 13 atoms): 17 to 201 s each on 4 vCPUs (AMD EPYC).", "vibrations by B3LYP-D4 in C-PCM water, in PySCF, 5 runs (3 to 12 atoms): 7 to 341 s each on 4 vCPUs (AMD EPYC).", "search by a learned potential (OrbMol-v2) plus a model of solvation, with no result as it stopped with an error: 42 s on 16 vCPUs (Intel Xeon).", "search by a learned potential (OrbMol-v2) plus a model of solvation, 2 runs (3 to 4 atoms): 10 to 60 s each on 4 vCPUs (AMD EPYC)."]}